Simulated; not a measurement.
{"formula": "Co7Ir", "space_group": "Fm-3m", "property": "orbital make-up of the electronic states", "method": {"name": "r²SCAN, with Löwdin's projections of the states", "program": "our DFT code", "known_error": "In our tests on 61 crystals, our DFT code and VASP agreed within 0.05 eV on a centre and 1 point on a share nine times in ten, but another choice of orbitals often changes a share by 10 to 60% of itself, and typically moves a centre by 0.1 eV, or by 0.3 for an early metal's d and 0.7 for a metal's p."}, "notes": ["Our DFT code projects the states on free atoms' orbitals, made orthogonal by Löwdin's method, and our own script averages over energy, so counts and shares are approximate.", "A shell's centre is the mean energy of the middle 80% of its filled states, over all its element's atoms, and its marks are the means around their 10% and 90% points. Its count includes its share of the bonds, so a formally empty shell has one too.", "Energies are from the Fermi level, and states are counted down to −12 eV. A shell may have gaps between its marks, so its centre is a mean and needn't be a level. Weight in a distant band can pull a mark far out, and the centre too.", "Densities of states are of both spins, and are converged to about 5%, except beside narrow peaks and in dips. Those at the Fermi level are averaged over about 0.1 eV, so beside a steep edge they take in its tail.", "The rest of the states lies in shells that aren't named, such as most elements' outer s, or in no orbital, as between the atoms. Most metals' empty p shells aren't projected on, so their neighbours' counts and shares take in part of that weight.", "These states are calculated without spin–orbit coupling, which would split Ir 5d.", "The remaining notes are on the crystal's structure and ground state.", "r²SCAN puts the magnetic metals Cr, Fe and Co too low in energy beside many of their compounds, so one that has been made can seem unstable, most of all where that element is among its competing phases.", "The magnetic orders were compared without spin–orbit coupling, which is strong on Ir, and can change which is lowest.", "r²SCAN can give a metal moments that are too large, or that the real one lacks, and can choose the wrong order."], "values": {"filled_shells": {"Co 3d": {"electrons_per_atom": 7.7, "centre_eV": -2.96, "lower_mark_eV": -5.1, "upper_mark_eV": -1.0}, "Ir 5d": {"electrons_per_atom": 8.1, "centre_eV": -3.85, "lower_mark_eV": -6.1, "upper_mark_eV": -1.1}}, "states_at_the_fermi_level_per_eV_per_atom": 0.68, "mean_states_per_eV_per_atom_in_ranges_from_the_fermi_level": {"−1.5 to 0 eV": 1.02, "−0.3 to 0 eV": 0.64, "0 to 0.3 eV": 0.8, "0 to 1.5 eV": 1.15}, "shares_at_the_fermi_level_percent": {"Co 3d": 76, "Ir 5d": 9, "the rest": 16}, "states_at_the_fermi_level_per_eV_per_atom_of_its_element": {"Co 3d": 0.59, "Ir 5d": 0.49}}, "structure": {"cell": {"a": 7.168}, "sites": [["Co", "4a", 0, 0, 0], ["Co", "24d", 0, 0.25, 0.25], ["Ir", "4b", 0.5, 0.5, 0.5]], "relaxed_in": "r²SCAN", "starting_structure": "a calculated one from the Alexandria database"}, "ground_state": {"method": "r²SCAN", "program": "our DFT code", "energy_above_hull_meV_per_atom": 12, "magnetic_order": "ferromagnetic"}, "notes_on_the_results": {"notes": ["Within 1.5 eV of the Fermi level the density of states, per eV and atom and averaged over about 0.1 eV, is highest (1.67) at −1.10 eV. Within 1.5 eV of the Fermi level it is lowest (0.63) at −0.15 eV."]}, "run_times": {"this_property": ["Our DFT code, r²SCAN single point with density of states (8 atoms, 9×9×9 k-mesh, 16×16×16 k-mesh for the density of states, spin-polarised): 24 s on 16 vCPUs (AMD EPYC)."]}}